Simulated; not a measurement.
{"formula": "LaAu2GaAl4", "space_group": "P4/nmm", "property": "optical response and colour of a metal", "method": {"name": "r²SCAN", "program": "dft", "known_error": "In our tests on 21 metals, its reflectance near 633 nm missed the measured one by 4 percentage points in the median, but by 19 to 28 in copper, TiN and AuAl₂, and in an earlier test by 38 in VN."}, "notes": ["The spectrum is that of independent particles, without local fields or spin–orbit coupling. The free electrons' damping isn't calculated, but taken as 0.1 eV. The transitions between bands are smeared by 0.1 eV, and their lifetimes, which would smooth peaks and dips, are left out.", "A reflectance is a flat surface's at normal incidence, and the colour is that of its mirror reflection in daylight. They and ε are means over polarisations. The film is free-standing and has that mean ε, and the sunlight is AM1.5G. The sphere is far smaller than the wavelength, and a value for a range is a mean over photon energy. The dip is the lowest clear local minimum from 390 to 750 nm, and its place is only rough.", "r²SCAN puts the filled d bands of Au too high, so any transitions from them begin too low, in a true metal by some tenths of an eV. r²SCAN misplaces the f levels of La, so the transitions from or to them are unreliable.", "The lowest plasmon is taken as the first energy at which ε₁ rises through zero with an ε₂ under 2, or under 5 if that zero is sharp. The strongest peak of energy loss can lie far higher. Over 8 eV ε₁ often grazes zero, so the plasmon can be many eV wide, and another zero could have counted. Its energy hasn't been tested against measurement."], "values": {"unscreened_plasma_energy_of_free_electrons_eV": 4.68, "least_unscreened_plasma_energy_over_polarisations_eV": 2.92, "polarisation_of_plasmon_and_onset": "across c", "lowest_plasmon_eV": 13.75, "interband_onset_eV": null, "reflectance_percent": {"450 nm": 50, "550 nm": 48, "633 nm": 47, "650 nm": 46}, "permittivity_at_633_nm": {"ε1": 3.9, "ε2": 16}, "dip_in_reflectance": {"wavelength_nm": 690, "reflectance_percent": 46}, "interband_ε2": {"0.5 eV": 49, "0.75 eV": 43, "1 eV": 29, "1.25 eV": 20, "1.5 eV": 13, "2 eV": 16, "3 eV": 19, "5 eV": 7.8}, "colour_CIELAB": {"L*": 75, "a*": 0, "b*": -2, "C*": 2}, "sunlight_absorbed_by_an_opaque_piece_percent": 42, "daylight_through_a_10_nm_film_percent": 26, "width_of_hyperbolic_range_eV": 0.0, "absorption_of_a_small_sphere_in_water_um2_per_um3": {"400 to 700 nm": 13, "700 to 1350 nm": 7.5}, "mean_interband_ε2_from_800_to_2500_nm": 30}, "structure": {"origin_choice": 2, "cell": {"a": 6.125, "c": 8.363}, "sites": [["La", "2a", 0.75, 0.25, 0], ["Au", "2b", 0.75, 0.25, 0.5], ["Au", "2c", 0.25, 0.25, 0.1557], ["Ga", "2c", 0.25, 0.25, 0.8515], ["Al", "8j", 0.0028, 0.0028, 0.3262]], "relaxed_in": "r²SCAN", "starting_structure": "a guess, made by putting other elements into another crystal's structure, and relaxing or resizing it with learned potentials"}, "ground_state": {"method": "r²SCAN", "program": "dft", "energy_above_hull_meV_per_atom": 0, "magnetic_order": "none"}, "notes_on_the_results": {"notes": ["The free electrons' plasma energy is 4.68 eV (5.3 across c and 2.9 along c). The plasmon is given for light polarised across c, where the crystal conducts best. That polarisation's ε₁ first rises through zero at 1.70 eV, but with an ε₂ of 12 that is too damped to count as a plasmon. The lowest zero that is sharp, or has little loss, is the plasmon at 13.75 eV.", "Up to 8 eV, the mean ε₂ of the transitions between bands has a local peak of 19 at 2.9 eV. For light polarised across c, the ε₂ of the transitions between bands is already over 1 at 0.3 eV, the lowest energy that is looked at, so no onset is given. A clear window, in which it stays under 1 just above the plasmon, is looked for only where the plasmon lies under 5 eV.", "At 633 nm, depending on the polarisation, it reflects 44% across c and 52% along c, a contrast of 9 points by the unrounded values.", "Between 0.5 and 5 eV, a small sphere of it in water absorbs with its most prominent peak at 1.60 eV, where its cross-section for each volume is 13 μm² per μm³ and ε is −2.6 + 11i for the polarisation that absorbs most. By 5 eV that cross-section has risen further, to 65. The sphere's plasmon needs ε₁ near −3.5 and a small ε₂.", "From 0.35 eV to 0.75 eV, ε₁ is negative for one polarisation and positive for another, and that is the widest of several such stretches. But to count as hyperbolic it has to be larger in size than ε₂ in both, and no such range is 0.05 eV wide. Within that stretch it comes nearest at 0.53 eV, where ε is −94 + 59i across c and 25 + 67i along c."]}, "run_times": {"this_property": ["r²SCAN single point with independent-particle optics (16 atoms, 192 k-points, 48-point k-mesh for the optics, 191 bands, k·p interpolation between the k-points): 1.8 min on 4 vCPUs (AMD EPYC)."]}}